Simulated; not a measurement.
{"formula": "MgPd2Sb", "space_group": "Fm-3m", "property": "relaxed structure and formation energy", "method": {"name": "r²SCAN", "program": "dft", "known_error": "On compounds other than oxides and halides in our tests, it missed measured formation enthalpies by 0.06 eV per atom and volumes by 1.6% on average."}, "notes": ["A learned potential took the relaxation's first steps, and DFT finished it. No distortion of lower symmetry was looked for, except any that an order of spins or orbitals brings, so the crystal may be unstable against one.", "The values with spin–orbit coupling rest on a further run, with no atom moved. All the others leave it out.", "The hull is built from a list of measured and predicted phases of these elements, in the same method. Most of those were relaxed by a learned potential and then loosely by DFT, which in a few left the potential's cell as it was.", "In our tests the cohesive energies of 22 transition metals missed by 0.4 eV per atom on average, and a compound carries its elements' errors in proportion.", "The states at the Fermi level are averaged over about 0.1 eV.", "Our list of phases has no other structure of this formula, so none was compared.", "The relaxed crystal is itself among the listed phases, one from the Materials Project."], "structure": {"cell": {"a": 6.49}, "sites": [["Mg", "4a", 0, 0, 0], ["Pd", "8c", 0.25, 0.25, 0.25], ["Sb", "4b", 0.5, 0.5, 0.5]], "relaxed_in": "r²SCAN", "before_relaxation": {"source": "a calculated one from the Materials Cloud three-dimensional crystals database, as copied in the data set Massive Atomic Diversity", "space_group": "Fm-3m", "cell": {"a": 6.445}, "sites": [["Mg", "4a", 0, 0, 0], ["Pd", "8c", 0.25, 0.25, 0.25], ["Sb", "4b", 0.5, 0.5, 0.5]]}}, "values": {"formation_energy_eV_per_atom": -0.593, "energy_above_hull_meV_per_atom": 31, "cohesive_energy_eV_per_atom": 3.71, "band_gap_eV": 0.0, "states_at_fermi_level_per_eV_per_atom": 0.3, "unenhanced_sommerfeld_coefficient_mJ_per_K2_per_mol_of_atoms": 0.7, "density_g_per_cm3": 8.72, "volume_Å3_per_atom": 17.09, "magnetic_order": "none", "formation_energy_with_spin_orbit_eV_per_atom": -0.584, "band_gap_with_spin_orbit_eV": 0.0, "states_at_fermi_level_with_spin_orbit_per_eV_per_atom": 0.3, "dimensions_of_bonding": 3, "is_polar": false, "nearest_neighbours_Å": {"Mg–Pd": 2.81, "Pd–Sb": 2.81}, "neighbours": {"Mg": "8 Pd at 2.81 Å and 6 Sb at 3.25 Å", "Pd": "4 Sb at 2.81 Å, 4 Mg at 2.81 Å and 6 Pd at 3.25 Å", "Sb": "8 Pd at 2.81 Å and 6 Mg at 3.25 Å"}, "lowest_mixture_of_other_formulas": [{"formula": "Mg2Pd5Sb", "space_group": "Pbam", "share_of_atoms": 0.5, "formation_energy_eV_per_atom": -0.639, "structure_is_from": "Alexandria"}, {"formula": "MgPdSb", "space_group": "F-43m", "share_of_atoms": 0.375, "formation_energy_eV_per_atom": -0.668, "structure_is_from": "the Materials Project"}, {"formula": "PdSb", "space_group": "P6_3/mmc", "share_of_atoms": 0.125, "formation_energy_eV_per_atom": -0.429, "structure_is_from": "the Materials Project"}], "energy_above_that_mixture_meV_per_atom": 31}, "notes_on_the_results": {"notes": ["The formation energy is relative to hcp Mg, fcc Pd (ferromagnetic in r²SCAN, unlike the real metal; the moments lower it by about 10 meV per atom) and rhombohedral Sb.", "No lower state came from starting with parallel spins."]}, "run_times": {"relaxation_and_ground_state": ["r²SCAN single point, 4 runs (4 atoms): from 2 s (8×8×8 k-mesh, light settings) to 10 s (8×8×8 k-mesh, spin-polarised, light settings) on 4 vCPUs (Intel Xeon), summing to 22 s.", "r²SCAN relaxation, 2 runs (4 atoms, 4 steps): 13 s (8×8×8 k-mesh) and 35 s (15×15×15 k-mesh) on 4 vCPUs (Intel Xeon).", "r²SCAN single point with band energies (4 atoms, 9×9×9 k-mesh, bands at 108 k-points): 6 s on 4 vCPUs (Intel Xeon).", "r²SCAN single point with density of states (4 atoms, 2,000 k-points): 8 s on 4 vCPUs (Intel Xeon).", "r²SCAN+SOC single point with density of states (4 atoms, 2,000 k-points): 19 s on 16 vCPUs (Intel Xeon).", "Together these used 11 vCPU-minutes."]}}